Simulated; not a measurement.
{"formula": "ScTi2PtN", "space_group": "I4/mcm", "property": "Bader charges", "method": {"name": "r²SCAN, with Bader's analysis of the density", "program": "our DFT code", "known_error": "In our tests on over 100 crystals, our DFT code's and VASP's mean charges of an element differed by 0.01 e in the median, and by about 0.3 e at most, in perchlorates, where our DFT code's match a calculation with all the electrons."}, "notes": ["A Bader charge is not an oxidation state: in a salt it's usually smaller, and in an alloy it also counts how the atoms share the space.", "Our own script averages the atoms' charges, and gives any maximum of the density on a bond between two like atoms of a non-metal or metalloid to those atoms.", "Electrons between the atoms, as in an electride, count as an atom's unless the density has a maximum there.", "The values leave out spin–orbit coupling."], "structure": {"cell": {"a": 5.729, "c": 8.799}, "sites": [["Sc", "4a", 0, 0, 0.25], ["Ti", "8h", 0.1878, 0.6878, 0], ["Pt", "4b", 0, 0.5, 0.25], ["N", "4c", 0, 0, 0]], "relaxed_in": "r²SCAN", "starting_structure": "a calculated one, made by putting other elements into a structure from the Materials Project or the Crystallography Open Database and relaxing it with the learned potential PET-OMat"}, "values": {"mean_charges_e": {"Sc": 1.67, "Ti": 1.46, "Pt": -2.66, "N": -1.93}, "mean_basin_volumes_Å3": {"Sc": 9.8, "Ti": 10.2, "Pt": 29.9, "N": 12.1}}, "ground_state": {"method": "r²SCAN", "program": "our DFT code", "energy_above_hull_meV_per_atom": 0, "magnetic_order": "none"}, "run_times": {"this_property": ["Our DFT code, r²SCAN single point with Bader charges (10 atoms, 600 k-points): 22 s on 4 vCPUs (AMD EPYC)."]}}